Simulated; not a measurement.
{"material": "amorphous LaAlO₃", "defect": "interstitial Au", "method": "These results are calculated by density functional theory, in the hybrid HSE06 unless a key names another functional. The film is modelled by 6 periodic cells, with no surface, which were chosen from 8 for a low energy and a wide gap. First the learned potential PET-MAD-S 1.6 quenched them from the melt at about 60 K/ps, with springs to keep hot anions from pairing. r²SCAN then aged each by keeping whichever of over 100 local disturbances lowered it, and r²SCAN+rVV10 relaxed it to zero stress. Plain r²SCAN then relaxed its atoms once more. Each site is a random hollow of a cell. The film only relaxes about the defect, and isn't melted or annealed with it, so an impurity that was there during growth may be bonded otherwise. The search can move the defect by a bond or more, and to another place at each charge. Our plane-wave PAW DFT code relaxed each charge at fixed volume and spin, first in r²SCAN (500 eV) from distorted starts and from the neighbouring charges' structures, and then in HSE06 (450 eV) from the best of those, at the k-point (¼, ¼, ¼), with Γ too for the band edges. Spin–orbit coupling and zero-point motion are left out. Charged cells have Kumagai and Oba's correction, and vertical levels that of Gake et al., both in our own code, with the film's dielectric constants from perturbation theory in r²SCAN, at Γ in one to three of its cells.", "known_error": "In our tests, mostly on vacancies, H and main-group guests in oxides and nitrides, a site's thermodynamic level in HSE06 moved by 0.05 eV in VASP at the same structures (root mean square), by 0.2 in a cell four times as large, and by 0.2 with 60% more starts, which moved a mean of six sites by 0.1. Most hardly moved, and a few by 1 eV or more. Those starts moved HSE06's vertical levels by 0.4 eV, and formation energies in both HSE06 and r²SCAN by 0.2, apart from two sites in Si₃N₄. Where we compared them, HSE06's gaps of such cells lay from about 1.5 eV under measured ones (SiO₂ and AlN) to about 1 over (Nb₂O₅), so whether a level near an edge is in a real film's gap isn't settled.", "check_against_measurements": "In HSE06, eleven vertical levels in amorphous oxides were 0.9 eV from measured absorption, photoemission and detrapping energies (root mean square), which misses our bar of 0.6, though an absorption also has the attraction that these leave out. The error in a change was 1.2 eV, against 2.1 for predicting none. HSE06's thermodynamic levels in two silicate glasses failed against redox potentials in melts: under 80% of pairs were in order, and changes were worse than predicting none. A melt compensates each charge and these cells don't, and the errors follow the defect's charge, by about 1 eV for each unit.", "definitions": "A level is the Fermi level at which two relaxed charges are equal in energy, whatever barrier lies between them. A vertical level keeps the atoms of its first charge, and has no attraction between electron and hole. Each method's edges are its own highest filled and lowest empty levels of the same cell with nothing added. They can be tail states, and they and the film's own traps can lie on the miscoordinated atoms that a fast quench leaves. U is the level at which a charge gains an electron less that at which it loses one. It is given only at sites where every carrier is on or beside the defect, and the spin on the Au changes in both steps with no bond between anions made or broken, so its mean needn't be the difference of the mean levels. A carrier counts as spread if under about half of it lies in a sphere of 15 atoms' volume. So small a cell can't hold a shallow, hydrogen-like state. A state with no unpaired electron is spin-restricted. Each method has its own state of each charge, which is the lowest that it found, except that one with a spread carrier has to be 0.7 eV lower to count, and one with a carrier trapped elsewhere 0.5 eV. Charges that weren't tried can be lower, as the film itself can trap further carriers. A bond is any contact within 0.45 Å of the covalent radii's sum that no third atom bridges at over 80°. Formation energies have the Fermi level at the method's own valence edge, and exchange atoms with fcc Au. They leave out what the glass itself gained, where undoing the defect shows a gain. If the Au held all the change, its formal valence would be the charge. An atom's spin or share is that in its Voronoi cell.", "charges_tried": ["+3", "+2", "+1", "0", "−1"], "site": "1 of 6", "place_angstrom": [10.26, 0.98, 3.54], "the_host_cells_atoms_by_number_of_bonds_in_r2scan": {"Al": {"4": 18, "5": 3}, "La": {"6": 6, "7": 9, "8": 5, "9": 1}, "O": {"3": 19, "4": 42, "5": 2}}, "structure_before_relaxing_made_from_the_r2scan_host": {"lattice_angstrom": [[11.308, -0.097, 0.206], [-0.097, 11.416, 0.007], [0.204, 0.007, 11.607]], "positions_angstrom": {"Al1": [1.47, 2.74, 6.25], "Al2": [2.61, 8.55, 4.9], "Al3": [5.11, 5.37, 9.05], "Al4": [10.72, 0.56, 5.37], "Al5": [3.9, 3.0, 1.41], "Al6": [9.84, 9.94, 7.42], "Al7": [2.59, 4.5, 3.79], "Al8": [10.85, 7.65, 5.43], "Al9": [9.4, 4.23, 0.49], "Al10": [3.88, 0.74, 11.05], "Al11": [4.68, 2.21, 4.29], "Al12": [1.26, 10.45, 0.66], "Al13": [3.54, 9.13, 10.35], "Al14": [1.08, 6.88, 10.67], "Al15": [7.06, 7.38, 7.76], "Al16": [10.46, 9.15, 10.4], "Al17": [0.74, 9.8, 3.15], "Al18": [0.61, 4.41, 1.35], "Al19": [4.67, 7.02, 3.39], "Al20": [3.34, 0.16, 5.91], "Al21": [7.64, 9.97, 2.11], "La22": [6.93, 4.98, 2.39], "La23": [7.05, 3.17, 10.75], "La24": [7.0, 4.27, 6.32], "La25": [4.63, 10.68, 2.52], "La26": [1.61, 1.46, 2.86], "La27": [2.09, 5.69, 7.29], "La28": [3.55, 5.96, 0.56], "La29": [10.14, 7.19, 1.77], "La30": [7.06, 10.79, 10.01], "La31": [7.03, 7.64, 11.42], "La32": [4.37, 8.85, 7.37], "La33": [9.77, 5.81, 8.59], "La34": [1.37, 3.31, 9.9], "La35": [1.24, 11.2, 8.58], "La36": [10.24, 0.76, 11.65], "La37": [6.98, 11.3, 6.13], "La38": [7.73, 7.98, 4.71], "La39": [4.73, 2.14, 8.08], "La40": [10.33, 4.53, 4.85], "La41": [9.42, 1.89, 8.11], "La42": [8.16, 1.67, 3.16], "O43": [8.83, -0.09, 1.9], "O44": [5.46, 1.11, 10.31], "O45": [1.05, 4.07, 3.05], "O46": [3.28, 5.95, 3.18], "O47": [8.37, 1.33, 10.23], "O48": [6.22, 4.05, 8.69], "O49": [2.42, 3.74, 0.78], "O50": [3.03, 7.37, 6.08], "O51": [0.83, 0.72, 0.96], "O52": [9.27, 3.98, 6.99], "O53": [4.03, 8.61, 3.82], "O54": [9.3, 4.18, 10.26], "O55": [8.14, 8.28, 2.21], "O56": [8.94, 9.78, 10.97], "O57": [5.25, 9.03, 9.96], "O58": [11.01, 3.25, 0.4], "O59": [10.76, 9.21, 8.68], "O60": [0.01, 11.2, 3.86], "O61": [0.2, 9.25, 1.59], "O62": [5.29, 3.91, 0.98], "O63": [2.28, 4.11, 5.46], "O64": [8.03, 6.43, 6.65], "O65": [5.95, 1.5, 3.35], "O66": [5.06, 2.96, 5.77], "O67": [0.86, 5.82, 9.3], "O68": [6.89, 10.2, 3.76], "O69": [5.47, 5.98, 10.64], "O70": [3.55, 4.52, 8.88], "O71": [0.3, 2.2, 5.05], "O72": [9.04, 0.99, 5.26], "O73": [10.21, 4.85, 2.09], "O74": [9.87, 6.86, 4.19], "O75": [2.8, 9.53, 8.83], "O76": [7.05, 1.78, 7.45], "O77": [2.47, 1.4, 6.81], "O78": [3.68, 3.2, 3.19], "O79": [5.31, 6.98, 1.72], "O80": [2.21, 10.49, 2.44], "O81": [11.23, 1.38, 9.61], "O82": [0.78, 3.56, 7.61], "O83": [0.45, 10.33, 10.75], "O84": [5.43, 6.63, 7.86], "O85": [3.59, 0.8, 4.32], "O86": [8.13, 3.95, 4.2], "O87": [8.21, 5.77, 0.66], "O88": [6.28, 10.05, 0.96], "O89": [6.06, 6.34, 4.24], "O90": [0.99, 5.96, 0.57], "O91": [4.71, 11.34, 6.86], "O92": [3.79, 1.29, 1.13], "O93": [8.23, 3.04, 1.16], "O94": [2.86, 1.42, 9.79], "O95": [11.26, 6.31, 6.47], "O96": [3.17, 10.48, 11.45], "O97": [10.81, 7.54, 10.97], "O98": [0.94, 8.45, 4.29], "O99": [9.76, 8.92, 5.99], "O100": [7.98, 7.35, 9.24], "O101": [2.65, 7.69, 10.85], "O102": [6.69, 8.86, 6.8], "O103": [10.95, -0.05, 6.99], "O104": [2.56, 10.01, 5.87], "O105": [8.41, 10.8, 7.94], "Au106": [10.26, 0.98, 3.54]}}, "gap_in_hse06_ev": 5.22, "gap_in_r2scan_ev": 4.06, "levels": [{"charges": "+3/+2", "above_valence_edge_in_hse06_ev": 1.05, "below_conduction_edge_in_hse06_ev": 4.17, "above_valence_edge_in_r2scan_ev": 0.27}, {"charges": "+2/+1", "above_valence_edge_in_hse06_ev": 0.96, "below_conduction_edge_in_hse06_ev": 4.26, "above_valence_edge_in_r2scan_ev": 0.35}, {"charges": "+1/0", "above_valence_edge_in_hse06_ev": 3.61, "below_conduction_edge_in_hse06_ev": 1.61, "above_valence_edge_in_r2scan_ev": 2.73}, {"charges": "0/−1", "above_valence_edge_in_hse06_ev": 2.7, "below_conduction_edge_in_hse06_ev": 2.52, "above_valence_edge_in_r2scan_ev": 1.75}, {"charges": "+3/+1", "above_valence_edge_in_hse06_ev": 1.0, "below_conduction_edge_in_hse06_ev": 4.21, "above_valence_edge_in_r2scan_ev": 0.31}, {"charges": "+1/−1", "above_valence_edge_in_hse06_ev": 3.16, "below_conduction_edge_in_hse06_ev": 2.06, "above_valence_edge_in_r2scan_ev": 2.24}], "vertical_levels": [{"from_charge": "+3", "to_charge": "+2", "above_valence_edge_in_hse06_ev": 2.68, "below_conduction_edge_in_hse06_ev": 2.54}, {"from_charge": "+2", "to_charge": "+3", "above_valence_edge_in_hse06_ev": -0.34, "below_conduction_edge_in_hse06_ev": 5.56, "notes_on_hse06": ["Here it lies within the valence band."]}, {"from_charge": "+2", "to_charge": "+1", "above_valence_edge_in_hse06_ev": 2.81, "below_conduction_edge_in_hse06_ev": 2.41}, {"from_charge": "0", "to_charge": "+1", "above_valence_edge_in_hse06_ev": 1.85, "below_conduction_edge_in_hse06_ev": 3.36}, {"from_charge": "0", "to_charge": "−1", "above_valence_edge_in_hse06_ev": 4.17, "below_conduction_edge_in_hse06_ev": 1.05}, {"from_charge": "−1", "to_charge": "0", "above_valence_edge_in_hse06_ev": 1.41, "below_conduction_edge_in_hse06_ev": 3.81}], "u_by_charge_in_hse06_ev": {"+2": -0.09, "+1": 2.65, "0": -0.91}, "states_in_hse06": [{"charge": "+3", "unpaired_electrons": 0, "carriers": "on or beside the defect", "lowest_of_the_charges_tried_at_fermi_levels": "below 1.00 eV", "formation_energy_in_r2scan_ev": 0.11, "correction_included_in_hse06_ev": 1.85, "bonds_of_the_added_Au": "O at 1.95, O at 1.98, O at 2.05, O at 2.13 Å", "other_minima": [{"uncorrected_energy_over_this_in_hse06_ev": 0.59, "unpaired_electrons": 2, "carriers": "some trapped elsewhere in the film"}], "unpaired_electrons_tried_in_either_method": [0, 2], "starts": {"HSE06": 2, "r²SCAN": 21}, "largest_force_ev_per_angstrom": 0.034, "relaxed_positions_of_atoms_that_moved_over_0.15_angstrom": {"Al21": [8.01, 9.82, 1.33], "La24": [7.01, 4.13, 6.37], "La31": [6.91, 7.44, 11.32], "La36": [10.29, 0.97, 11.64], "La38": [7.59, 7.72, 4.82], "O43": [9.05, -0.38, 2.26], "O55": [8.08, 8.17, 1.87], "O56": [8.96, 9.85, 11.27], "O59": [10.62, 9.28, 8.72], "O60": [-0.08, 11.05, 3.91], "O62": [5.44, 3.79, 1.05], "O65": [5.96, 1.23, 3.48], "O68": [7.39, 9.98, 4.14], "O69": [5.37, 5.82, 10.67], "O71": [0.48, 2.16, 4.97], "O72": [9.13, 1.13, 5.18], "O87": [8.15, 5.57, 0.54], "O88": [6.39, 10.33, 0.91], "O93": [8.38, 2.84, 1.11], "O99": [9.78, 9.13, 5.8], "Au106": [9.43, -1.22, 4.01]}}, {"charge": "+2", "unpaired_electrons": 1, "carriers": "on or beside the defect", "formation_energy_in_r2scan_ev": 0.38, "correction_included_in_hse06_ev": 0.99, "bonds_of_the_added_Au": "O at 2.06, O at 2.14, O at 2.18 Å", "atoms_with_most_spin": [{"atom": "Au106", "spin": 0.47}, {"atom": "O43", "spin": 0.2, "from_the_added_atom_angstrom": 2.2, "bonds": "Al at 1.77, Au at 2.18, La at 2.41, La at 2.55 Å"}, {"atom": "O68", "spin": 0.14, "from_the_added_atom_angstrom": 2.1, "bonds": "Au at 2.06, La at 2.40, La at 2.46, La at 3.06 Å"}, {"atom": "O99", "spin": 0.11, "from_the_added_atom_angstrom": 2.5, "bonds": "Al at 1.79, Al at 1.79, La at 2.73 Å"}], "unpaired_electrons_tried_in_either_method": [1], "starts": {"HSE06": 2, "r²SCAN": 21}, "largest_force_ev_per_angstrom": 0.006, "relaxed_positions_of_atoms_that_moved_over_0.15_angstrom": {"Al21": [7.99, 9.88, 1.27], "La31": [6.94, 7.48, 11.33], "La36": [10.3, 1.01, 11.65], "La38": [7.63, 7.82, 4.79], "O43": [8.96, -0.19, 1.99], "O55": [8.12, 8.26, 1.9], "O56": [8.91, 9.79, 11.2], "O65": [5.96, 1.33, 3.38], "O68": [7.22, 10.08, 4.1], "O71": [0.46, 2.17, 5.0], "O72": [9.12, 1.16, 5.25], "O88": [6.33, 10.24, 0.84], "O93": [8.34, 2.92, 1.13], "Au106": [9.35, -1.14, 3.91]}}, {"charge": "+1", "unpaired_electrons": 0, "carriers": "on or beside the defect", "lowest_of_the_charges_tried_at_fermi_levels": "above 1.00 eV and below 3.16 eV", "formation_energy_in_r2scan_ev": 0.74, "correction_included_in_hse06_ev": 0.41, "bonds_of_the_added_Au": "O at 1.98, O at 2.04 Å", "other_minima": [{"uncorrected_energy_over_this_in_hse06_ev": 0.18, "unpaired_electrons": 0}], "unpaired_electrons_tried_in_either_method": [0, 2], "starts": {"HSE06": 3, "r²SCAN": 17}, "largest_force_ev_per_angstrom": 0.033, "relaxed_positions_of_atoms_that_moved_over_0.15_angstrom": {"Al17": [0.97, 9.68, 3.2], "Al21": [7.44, 9.84, 2.06], "La36": [10.25, 1.07, 11.62], "La42": [8.05, 1.8, 3.18], "O43": [8.48, -0.11, 1.65], "O56": [8.75, 9.53, 10.97], "O60": [0.12, 11.02, 4.03], "O61": [0.34, 9.2, 1.65], "O65": [5.93, 1.43, 3.56], "O83": [0.26, 10.44, 10.85], "O88": [6.09, 9.95, 0.95], "Au106": [10.02, -0.46, 2.85]}}, {"charge": "0", "unpaired_electrons": 1, "carriers": "on or beside the defect", "formation_energy_in_r2scan_ev": 3.47, "bonds_of_the_added_Au": "O at 2.39, Al at 2.76, La at 2.97 Å", "atoms_with_most_spin": [{"atom": "Au106", "spin": 0.44}], "unpaired_electrons_tried_in_either_method": [1], "starts": {"HSE06": 2, "r²SCAN": 20}, "largest_force_ev_per_angstrom": 0.028, "relaxed_positions_of_atoms_that_moved_over_0.15_angstrom": {"Al16": [10.45, 9.23, 10.53], "Al21": [7.96, 9.91, 1.21], "La25": [4.82, 10.58, 2.64], "La31": [6.96, 7.5, 11.36], "La36": [10.3, 1.05, 11.64], "O55": [8.08, 8.28, 1.84], "O56": [8.88, 9.77, 11.15], "O59": [10.71, 9.34, 8.83], "O60": [0.31, 11.23, 4.05], "O68": [6.49, 10.03, 4.16], "O83": [0.37, 10.48, 10.84], "O88": [6.28, 10.16, 0.76], "O99": [9.76, 8.79, 6.21], "Au106": [9.51, -1.38, 3.63]}}, {"charge": "−1", "unpaired_electrons": 0, "carriers": "on or beside the defect", "lowest_of_the_charges_tried_at_fermi_levels": "above 3.16 eV", "formation_energy_in_r2scan_ev": 5.22, "correction_included_in_hse06_ev": -0.14, "bonds_of_the_added_Au": "Al at 2.69, La at 2.78, La at 2.82, La at 3.05, La at 3.06 Å", "other_minima": [{"uncorrected_energy_over_this_in_hse06_ev": 0.19, "unpaired_electrons": 0}, {"uncorrected_energy_over_this_in_hse06_ev": 0.25, "unpaired_electrons": 0}], "unpaired_electrons_tried_in_either_method": [0], "starts": {"HSE06": 3, "r²SCAN": 19}, "largest_force_ev_per_angstrom": 0.042, "relaxed_positions_of_atoms_that_moved_over_0.15_angstrom": {"Al9": [9.34, 4.4, 0.38], "Al18": [0.61, 4.59, 1.38], "La24": [6.92, 4.46, 6.24], "La36": [10.24, 0.58, 11.72], "La37": [6.97, 11.25, 6.29], "La42": [7.92, 1.53, 3.3], "O43": [8.6, -0.05, 1.84], "O45": [1.03, 4.47, 3.14], "O46": [3.43, 5.93, 3.23], "O51": [0.93, 0.72, 0.83], "O54": [9.13, 4.21, 10.18], "O58": [11.03, 3.66, 0.2], "O63": [2.42, 4.09, 5.54], "O65": [5.71, 1.56, 3.01], "O66": [5.35, 2.69, 5.7], "O68": [6.82, 10.33, 3.77], "O73": [10.15, 5.02, 2.02], "O76": [6.96, 1.39, 7.93], "O87": [8.23, 5.94, 0.59], "O90": [1.07, 6.16, 0.68], "O93": [8.1, 3.27, 1.11], "Au106": [10.42, 2.45, 2.48]}}]}